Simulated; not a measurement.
{"material": "amorphous Zr₅₁Y₄₉", "nominal_atomic_percent": {"Y": 49.0, "Zr": 51.0}, "how_its_cells_were_made": "The learned potential PET-MAD-S 1.6 cooled 6 melts of about 100 atoms (starting temperature 1800 to 2000 K) at 14 to 16 K/ps, with its pressure corrected to DFT's, to 45% of their starting temperature, and then to 300 K in a few ps. VASP, in r²SCAN at one k-point, without spin, then relaxed each glass's atoms and volume at 0 K. So fast a quench leaves more disorder than a real glass has, and the composition may really crystallise or unmix.", "cell": "Number 4 of 6. One cell's values scatter about the glass's.", "atoms_in_the_cell": {"Y": 50, "Zr": 52}, "structure": {"method": "A learned potential's quench, relaxed in r²SCAN by VASP.", "cubic_cell_side_angstrom": 14.166, "positions_angstrom": {"Y": [[0.71, 14.07, 5.86], [12.64, 1.73, 13.88], [2.64, 10.7, 7.71], [4.97, 0.9, 0.29], [10.61, 2.12, 10.58], [5.71, 7.49, 4.3], [4.93, 13.55, 3.88], [10.71, 11.72, 6.76], [11.11, 6.72, 1.86], [10.8, 4.57, 13.01], [5.4, 11.62, 9.31], [12.41, 7.19, 11.61], [1.69, 13.83, 13.14], [2.64, 5.38, 3.28], [8.68, 10.4, 12.64], [11.12, 3.32, 7.31], [5.84, 6.65, 0.77], [10.38, 13.45, 12.62], [12.67, 12.19, 4.04], [5.8, 3.84, 2.98], [1.84, 2.37, 1.07], [13.73, 4.82, 1.32], [14.01, 9.72, 2.59], [8.04, 9.49, 5.61], [7.31, 2.18, 11.45], [2.95, 1.94, 4.4], [11.32, 8.28, 7.86], [0.51, 8.62, 9.09], [2.51, 7.88, 5.94], [5.54, 4.89, 6.54], [4.67, 11.48, 12.53], [13.86, 3.49, 4.63], [10.71, 3.23, 2.86], [11.81, 9.3, 14.05], [13.88, 6.89, 4.14], [2.4, 11.23, 4.43], [3.19, 8.63, 2.25], [12.42, 0.17, 8.43], [7.77, 1.13, 3.32], [13.81, 5.84, 7.4], [8.76, 1.78, 0.19], [9.95, 11.25, 1.64], [4.25, 0.35, 10.84], [10.99, 8.99, 4.31], [13.0, 12.47, 0.4], [7.17, 12.74, 0.93], [8.16, 9.89, 9.02], [8.6, 6.53, 7.07], [9.16, 13.37, 9.35], [11.43, 10.56, 10.45]], "Zr": [[13.78, 9.59, 5.99], [3.14, 3.02, 12.12], [12.93, 4.3, 10.21], [5.91, 1.78, 5.97], [13.35, 0.88, 2.83], [3.51, 6.31, 8.74], [5.08, 10.59, 5.91], [11.14, 5.69, 5.14], [6.6, 6.27, 9.47], [0.16, 9.73, 12.1], [4.02, 13.59, 7.01], [3.21, 8.63, 13.13], [13.8, 11.61, 8.08], [5.53, 3.84, 13.78], [8.67, 6.3, 3.81], [8.18, 8.6, 2.11], [1.47, 13.83, 9.05], [7.67, 5.34, 12.0], [0.17, 1.67, 10.9], [6.92, 12.83, 6.66], [8.01, 3.47, 8.42], [5.9, 9.66, 0.41], [9.0, 7.38, 13.64], [7.2, 13.16, 11.74], [11.67, 0.97, 5.22], [8.95, 0.77, 6.43], [2.16, 11.33, 10.76], [2.35, 4.4, 6.47], [0.42, 4.12, 12.66], [9.26, 7.68, 10.68], [3.73, 8.7, 10.2], [6.46, 0.84, 8.65], [6.19, 10.63, 3.19], [4.08, 11.95, 1.44], [1.54, 6.75, 11.48], [8.41, 3.69, 5.34], [5.48, 8.44, 7.7], [0.12, 2.65, 7.81], [10.57, 14.16, 2.54], [8.74, 12.38, 4.3], [8.35, 4.87, 1.07], [6.44, 8.42, 11.62], [5.11, 3.66, 9.62], [1.73, 4.12, 9.65], [2.74, 5.42, 0.04], [0.63, 7.74, 0.18], [3.22, 1.93, 7.92], [13.57, 12.72, 11.02], [10.24, 5.27, 9.69], [1.43, 13.25, 2.3], [4.44, 5.87, 11.74], [1.66, 10.85, 0.25]]}}, "density": {"method": "The volume that VASP's r²SCAN gave after the learned potential's quench.", "known_error": "Against 31 measured amorphous metals it was 3% high on average, and its root-mean-square error in a change was 9%.", "g_per_cm3": 5.37}, "resistivity": {"method": "Calculated by the Kubo–Greenwood formula, in r²SCAN without spin, by our plane-wave PAW DFT code, at 500 eV on a shifted 3×3×3 mesh. The formula's delta function is broadened to a half-width of 0.1 eV at 1/e of its height. The conductivity is averaged over the axes. The structure is VASP's relaxed one, with no thermal motion, so the temperature enters only by the Fermi function. Spin–orbit coupling, localisation beyond the cell, and a real sample's impurities, voids and surfaces are left out.", "known_error": "It narrowly missed our bar on 93 measured amorphous metals with under 40% of Mn, Fe and Co. It was about 10% low on average, and the root-mean-square error of the logarithm was 26% (32% among films), against 53% for one constant. By a split made afterwards, the 71 that are based on transition metals give 21% against 28%, with 83% of clearly different pairs in the right order, where our bar is 85%. All ten that measure over 300 µΩ cm came out at 0.4 to 0.7 of that. Only one of the 93 held nitrogen, and none was a boride or phosphide of an early transition metal.", "cautions": ["Some of these results are doubtful; see the notes after them."], "at_300_k_microohm_cm": 211.0, "at_other_broadenings_microohm_cm": {"0.05 eV": 224.0, "0.2 eV": 200.0, "0.4 eV": 190.0}, "notes_on_the_results": {"cautions": ["In this cell, the program found no broadening at which the conductivity is level at 300 K.", "The ten checked alloys that were calculated at over 200 µΩ cm came out at 0.5 to 1.4 of their measured values, and mostly too low."]}}, "density_of_states": {"method": "Our sums over the same levels, in r²SCAN without spin, by our plane-wave PAW DFT code, each broadened by exp(−x²/s²) with s = 0.15 eV, and counting both spins.", "known_error": "It wasn't checked against measurements. A measured Sommerfeld coefficient is larger than the bare one, by the electrons' coupling to vibrations and spins.", "at_the_fermi_level_per_ev_and_atom": 1.2}, "run_times": ["r²SCAN ground state and Kubo–Greenwood sums in our DFT code (102 atoms): 539 s on 16 vCPUs (AMD EPYC)."]}